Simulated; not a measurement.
{"formula": "Na2In2GeS6", "space_group": "Cc", "property": "Bader charges", "method": {"name": "r²SCAN+rVV10, with Bader's analysis of the density", "program": "our DFT code", "known_error": "In our tests on over 100 crystals, our DFT code's and VASP's mean charges of an element differed by 0.01 e in the median, and by about 0.3 e at most, in perchlorates, where our DFT code's match a calculation with all the electrons."}, "notes": ["Sites are numbered by element in the order of the structure's list, and are given only where an element's atoms differ by 0.05 e or more.", "A Bader charge is not an oxidation state: in a salt it's usually smaller, and in an alloy it also counts how the atoms share the space.", "Our own script averages the atoms' charges, and gives any maximum of the density on a bond between two like atoms of a non-metal or metalloid to those atoms.", "The remaining notes are on the crystal's structure and ground state.", "The gap in r²SCAN+rVV10 is typically 20 to 30% too narrow, by our tests."], "structure": {"cell": {"a": 12.164, "b": 7.771, "c": 12.294, "beta": 109.05}, "sites": [["Na", "4a", 0, 0.0754, 0], ["Na", "4a", 0.2203, 0.3023, 0.6684], ["In", "4a", 0.0396, 0.4184, 0.3131], ["In", "4a", 0.3543, 0.0649, 0.0073], ["Ge", "4a", 0.2927, 0.2241, 0.2538], ["S", "4a", 0.02, 0.2758, 0.4832], ["S", "4a", 0.2156, 0.0022, 0.8099], ["S", "4a", 0.2173, 0.2526, 0.0655], ["S", "4a", 0.251, 0.4558, 0.3399], ["S", "4a", 0.4169, 0.1965, 0.626], ["S", "4a", 0.4843, 0.2294, 0.3021]], "relaxed_in": "r²SCAN+rVV10", "starting_structure": "a measured one from the Crystallography Open Database"}, "values": {"mean_charges_e": {"Na": 0.87, "In": 1.36, "Ge": 1.43, "S": -0.98}, "charges_of_unlike_sites_e": {"S1": -1.06, "S2": -0.94, "S3": -0.92, "S4": -0.96, "S5": -1.05, "S6": -0.94}, "mean_basin_volumes_Å3": {"Na": 10.2, "In": 18.2, "Ge": 12.4, "S": 34.1}}, "ground_state": {"method": "r²SCAN+rVV10", "program": "our DFT code", "energy_above_hull_meV_per_atom": 9, "magnetic_order": "none"}, "run_times": {"this_property": ["Our DFT code, r²SCAN+rVV10 single point with Bader charges (22 atoms, 75 k-points): 30 s on 16 vCPUs (AMD EPYC)."]}}